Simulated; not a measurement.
{"formula": "CsSbH2Br8", "space_group": "P-1", "property": "Mössbauer parameters", "of": {"nucleus": "121Sb"}, "method": {"name": "r²SCAN+rVV10", "program": "dft", "known_error": "In our tests its isomer shifts missed 16 measured ones by 0.5 mm/s on average, and its quadrupole couplings missed 83 measured ones of various elements, three of them Sb's, by 10% in the median."}, "notes": ["The parameters are for atoms at rest. Velocities are for the γ ray of 37.13 keV. The coupling is eQVzz, for the ground level's tabulated quadrupole moment Q of −543 mb (Stone, IAEA, INDC(NDS)-0833, 2021).", "The isomer shift is against InSb, from the density at the nucleus by a straight line that is fitted to the measured shifts of 16 sites. In our tests that line put InSb itself at +0.47 mm/s, and not at zero. How well it ranks similar crystals hasn't been tested.", "Spin–orbit coupling is left out, which can move the gradients at and beside Sb. In our tests it moved some heavy elements' by next to nothing, and Bi's in Bi₂Se₃ by over half.", "The remaining notes are on the crystal's structure and ground state.", "The gap of a halide in r²SCAN+rVV10 is typically 25 to 35% too narrow, by our tests."], "structure": {"cell": {"a": 6.689, "b": 6.887, "c": 9.798, "alpha": 72.55, "beta": 79, "gamma": 64.55}, "sites": [["Cs", "1a", 0, 0, 0], ["Sb", "1b", 0, 0, 0.5], ["H", "2i", 0.297, 0.2673, 0.2163], ["Br", "2i", 0.2232, 0.2392, 0.458], ["Br", "2i", 0.2289, 0.7267, 0.7144], ["Br", "2i", 0.2892, 0.765, 0.3345], ["Br", "2i", 0.3285, 0.3157, 0.06]], "relaxed_in": "r²SCAN+rVV10", "starting_structure": "a calculated one from the Alexandria database"}, "values": {"sites": {"Sb": {"isomer_shift_mm_per_s": 2.71, "quadrupole_coupling_mm_per_s": 1.04, "Vzz_1e21_V_per_m2": -2.38, "asymmetry": 0.54, "Vzz_axis": "towards a neighbouring Br"}}}, "ground_state": {"method": "r²SCAN+rVV10", "program": "dft", "energy_above_hull_meV_per_atom": 36, "magnetic_order": "none"}, "notes_on_the_results": {"notes": ["By Löwdin's projections, Sb's valence shell holds 1.41 s and 2.35 p electrons, of which the p orbital along the axis of Vzz holds 0.79 electrons, and the two across it 0.78 each on average. These counts move charge from anions to cations, so they compare only between sites with like neighbours, and to about 0.03 electron. In our tests an imbalance of under 0.2 electron followed the gradient poorly. In a few test crystals an s electron was worth about −19 mm/s of shift, and a p electron +1."]}, "run_times": {"this_property": ["r²SCAN+rVV10 single point with electric field gradients (12 atoms, 120 k-points): 13 s on 16 vCPUs (Intel Xeon).", "r²SCAN+rVV10 single point (12 atoms, 120 k-points): 8 s on 16 vCPUs (AMD EPYC).", "Together these used 5.6 vCPU-minutes."]}}